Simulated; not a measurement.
{"formula": "NbSeCl3", "space_group": "P2/c", "property": "relaxed structure and formation energy", "method": {"name": "r²SCAN+rVV10", "program": "dft", "known_error": "On crystals of molecules or chains in our tests, it missed measured formation enthalpies by 0.07 eV per atom and volumes by 3% on average. Its competing phases and elements may have used any of our builds. Put on one zero, their energies agreed within 0.13 meV per atom in nine of ten, but about one magnetic run in fifty ended in another state."}, "notes": ["The hull is built from a list of measured and predicted phases of these elements, in the same method. Most of those were relaxed by a learned potential and then loosely by DFT, which in a few left the potential's cell as it was.", "In our tests the cohesive energies of 22 transition metals missed by 0.4 eV per atom on average, and a compound carries its elements' errors in proportion.", "A label such as Cl1 counts that element's sites, in the structure's order.", "The formation energy is relative to bcc Nb, trigonal Se and Cl₂ molecules."], "caution": "Some of these results are doubtful; see the notes after them.", "values": {"formation_energy_eV_per_atom": -1.401, "energy_above_hull_meV_per_atom": 0, "cohesive_energy_eV_per_atom": 4.08, "band_gap_eV": 1.02, "gap_is_direct": false, "least_direct_gap_eV": 1.13, "density_g_per_cm3": 3.73, "volume_Å3_per_atom": 24.77, "magnetic_order": "none", "dimensions_of_bonding": 1, "is_polar": false, "nearest_neighbours_Å": {"Se–Se": 2.31, "Nb–Cl": 2.36}, "neighbours": {"Nb": "5 Cl at 2.36 to 2.58 Å, 2 Se at 2.58 and 2.67 Å and 1 Nb at 2.77 Å", "Se": "1 Se at 2.31 Å and 2 Nb at 2.58 and 2.67 Å", "Cl1": "2 Nb at 2.51 and 2.58 Å (103° apart)", "Cl2": "2 Nb at 2.43 and 2.56 Å (67° apart)", "Cl3": "1 Nb at 2.36 Å"}, "lowest_mixture_of_other_formulas": [{"formula": "NbSe2Cl2", "space_group": "P-1", "share_of_atoms": 0.462, "formation_energy_eV_per_atom": -1.166, "structure_is_from": "the Materials Project"}, {"formula": "NbCl5", "space_group": "C2/m", "share_of_atoms": 0.369, "formation_energy_eV_per_atom": -1.579, "structure_is_from": "the Materials Project"}, {"formula": "Nb3SeCl7", "space_group": "P-3m1", "share_of_atoms": 0.169, "formation_energy_eV_per_atom": -1.62, "structure_is_by_analogy": true}], "energy_above_that_mixture_meV_per_atom": -6}, "measured": ["Measured at an unlisted temperature: a = 6.299 Å, b = 6.721 Å, c = 11.962 Å and β = 98.71° (Meerschaut, Acta Crystallographica E, 2006; COD 2209086). The relaxed volume is 1.0% smaller. In the measured cell, the relaxed fractional coordinates put every atom within 0.04 Å of its measured place.", "Measured: volume 25.03 Å³/atom (293 K, diffraction)."], "structure": {"cell": {"a": 6.255, "b": 6.715, "c": 11.932, "beta": 98.67}, "sites": [["Nb", "4g", 0.0732, 0.145, 0.1459], ["Se", "4g", 0.1719, 0.429, 0.3016], ["Cl", "4g", 0.1563, 0.1793, 0.5446], ["Cl", "4g", 0.2508, 0.0507, 0.8046], ["Cl", "4g", 0.3612, 0.2905, 0.0673]], "relaxed_in": "r²SCAN+rVV10", "before_relaxation": {"source": "a measured one from the Crystallography Open Database", "space_group": "P2/c", "cell": {"a": 6.299, "b": 6.721, "c": 11.962, "beta": 98.71}, "sites": [["Nb", "4g", 0.0729, 0.1425, 0.1455], ["Se", "4g", 0.1702, 0.4248, 0.3008], ["Cl", "4g", 0.1572, 0.1789, 0.5437], ["Cl", "4g", 0.247, 0.0525, 0.8044], ["Cl", "4g", 0.3565, 0.2921, 0.0679]]}}, "notes_on_the_results": {"notes": ["DFT reaches this structure both by itself and after a learned potential has taken the relaxation's first steps. No distortion of lower symmetry was looked for, except any that an order of spins or orbitals brings, so the crystal may be unstable against one.", "Through its 2 Se and 5 Cl, Nb shares a face with 1 Nb, and an edge with 1 Nb.", "The strongest bonds, judged by their lengths, form chains, and the shortest contact between those is Se–Cl at 3.23 Å.", "Another structure of this formula, one built by analogy with a form of NbSeI₃, in space group C2/c, lies 9 meV per atom above the crystal.", "No lower state came from starting with parallel or opposed spins.", "The band gap is indirect, from the zone-boundary point k = (0, 0.5, 0) to the zone-boundary point k = (0.5, 0.5, 0). The least direct gap lies at the zone-boundary point k = (0.5, 0.5, 0). Here k is in the reciprocal axes of the conventional cell.", "At its size, the gap in r²SCAN+rVV10 is typically 20 to 40% too narrow, by our tests, and can be under half the real one."]}, "run_times": {"relaxation_and_ground_state": ["r²SCAN+rVV10 single point, 3 runs (20 atoms, spin-polarised): from 10 s to 11 s (both of those: 24 k-points) on 16 vCPUs (AMD EPYC), summing to 31 s.", "r²SCAN+rVV10 single point (20 atoms, 18 k-points, light settings): 10 s on 4 vCPUs (AMD EPYC).", "r²SCAN+rVV10 relaxation, 3 runs (20 atoms): from 14 s (18 k-points, 5 steps) to 25 s (24 k-points, 10 steps) on 16 vCPUs (AMD EPYC), summing to 53 s.", "r²SCAN+rVV10 single point with band energies, 3 runs (20 atoms, 24 k-points): from 8 s (bands at 8 k-points) to 16 s (bands at 76 k-points) on 16 vCPUs (AMD EPYC), summing to 39 s.", "Together these used 33 vCPU-minutes."]}}